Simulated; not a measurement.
{"formula": "CeN", "space_group": "Fm-3m", "property": "surface energy and work function", "of": {"face": "(1 1 0)", "termination": "half a plane of CeN, with CeN at 1.80 Å beneath it as cut"}, "method": {"name": "r²SCAN on a slab", "program": "dft", "known_error": "In our r²SCAN tests on four faces of Fe and Ni, work functions were 0.25 to 1.0 eV too low, and Fe's mean surface energy matched measurement; other magnets' are untested."}, "notes": ["The slab was started in the crystal's magnetic order, and no other was tried at the face.", "Its f electrons can settle in other orbitals than the crystal's, which isn't checked directly. In our tests that moved a metal's surface energy by about 0.1 J/m², and made an oxide's far too high.", "The surface stress is rough: in our test on one face of a metal, it went from 0.8 to 1.9 N/m with the mesh and the thickness.", "The moments are sizes, for each element's outermost atoms, however deep those lie. Each is within a sphere whose radius is about 0.4 of its atom's shortest bond, so a change in that bond at the face changes the value by that alone.", "The cut leaves half of one plane on each side, and a face that ends in a whole plane can have very different values.", "The cut breaks 38.4 Ce–Ce (3.59 Å) and 21.9 Ce–N (2.54 Å) bonds per nm², for the two new faces together.", "The slab is bare and stoichiometric. A learned potential (PET-OMat) chose its cut and starting positions, from which r²SCAN relaxed it. A reconstruction may have been missed, and no other thickness was tried.", "The remaining notes are on the crystal's structure and ground state.", "r²SCAN leaves the 4f electron of trivalent Ce at the Fermi level, which can make an insulator a metal. A partly filled 4f shell has several states in r²SCAN, and a calculation can end in one that is up to 0.1 eV per atom above the lowest.", "r²SCAN can give a metal moments that are too large, or that the real one lacks, and can choose the wrong order."], "caution": "Some of these results are doubtful; see the notes after them.", "values": {"surface_energy_J_per_m2": 1.32, "work_function_eV": 1.9, "tensile_surface_stress_averaged_over_directions_N_per_m": 0.5, "outer_atoms_move_out_from_slab_middle_A": {"Ce": -0.14, "N": -0.38}, "moment_within_spheres_of_topmost_atoms_μB": {"Ce": 0.82}, "their_moment_within_spheres_in_the_crystal_μB": {"Ce": 0.6}}, "structure": {"cell": {"a": 5.08}, "sites": [["Ce", "4a", 0, 0, 0], ["N", "4b", 0.5, 0.5, 0.5]], "relaxed_in": "r²SCAN", "starting_structure": "a measured one from the Crystallography Open Database", "slab": {"atoms": 28, "thickness_A": 12.6, "surface_cell": {"a": 5.08, "b": 7.18, "gamma": 90.0}}}, "ground_state": {"method": "r²SCAN", "program": "dft", "energy_above_hull_meV_per_atom": 0, "magnetic_order": "ferromagnetic", "kind_of_order_is_decided_in_this_method": false}, "notes_on_the_results": {"notes": ["Those differ slightly, which adds to the error of any difference between the runs, and can by itself fail a check.", "Another cut of this face gives 1.55 J/m².", "The remaining notes are on the crystal's structure and ground state.", "The magnetic order is undecided, since the lowest states are too close to rank with confidence."]}, "run_times": {"this_property": ["The learned potential PET-OMat, first guess at the structure, which DFT may not use (2 atoms): 11 s on 4 vCPUs (AMD EPYC).", "The learned potential PET-OMat, screening and relaxations of candidate slabs, 3 runs (at most 96 atoms): from 17 s (1 face) to 34 s (7 faces) on 16 vCPUs (AMD EPYC), summing to 68 s.", "r²SCAN relaxation in a fixed cell (12 atoms, 121 k-points, spin-polarised, cell with vacuum, 4 steps): 34 s on 4 vCPUs (Intel Xeon 6975P-C).", "r²SCAN relaxation in a fixed cell, 5 runs (spin-polarised, cell with vacuum): from 42 s (10 atoms, 121 k-points, 5 steps) to 3.2 min (28 atoms, 48 k-points, 6 steps) on 16 vCPUs (Intel Xeon), summing to 10 min.", "r²SCAN single point (12 atoms, 256 k-points, spin-polarised, cell with vacuum): 6.2 min on 4 vCPUs (Intel Xeon Platinum 8488C).", "r²SCAN single point, 4 runs (spin-polarised): from 53 s (2 atoms, 6,656 k-points) to 3.7 min (4 atoms, 3,256 k-points) on 4 vCPUs (Intel Xeon), summing to 8.6 min.", "r²SCAN single point, 6 runs (spin-polarised): from 40 s (10 atoms, 256 k-points, cell with vacuum) to 5.3 min (20 atoms, 144 k-points, cell with vacuum) on 16 vCPUs (Intel Xeon), summing to 13 min.", "Together these used 7.4 vCPU-hours.", "These runs were for 6 cuts of its faces together."]}}